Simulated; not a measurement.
{"subject": "Segregation of Sn in place of Ni to the Σ5 (310)[001] symmetric tilt boundary of NiAl (CsCl type)", "series": ["Guests in place of Ni at the Σ5 (310)[001] symmetric tilt boundary of NiAl (CsCl type), in which the guest changes", "Sn in place of Ni at the grain boundaries of NiAl (CsCl type), in which the boundary changes"], "method": "Plane-wave PAW r²SCAN, at a cutoff of 480 eV, with no spin–orbit coupling, zero-point energy or entropy. The periodic cell has 168 sites and one guest for every 0.78 nm² of the boundary, 8.6 Å from its images. Its size is fixed, and its second boundary, whose atoms are held, is 13.1 Å away. The learned potential PET-MAD proposed forms at the boundary from 33 starts. r²SCAN relaxed 4 of those forms, mostly the likeliest to be lowest. The perfect crystal, in a cell of 128 sites, was searched likewise. Throughout, the perfect crystal included, the guest replaces one Ni atom. It may prefer another sort of site, which isn't compared here. A guest beside a vacancy wasn't tried, and a large one may lie lower there. Relaxations ran to 0.015 eV/Å, looser than the program's default, on 5 k-points with a Gaussian smearing of 0.25 eV. Each energy is a single point on 28 k-points, at a smearing of 0.15 eV, with a search for lower electronic states, extrapolated to no smearing. In those the program solves a few k-points and interpolates to the rest, which isn't its default, and the search's trials take a coarser mesh. The other cells' meshes are about as dense. The other methods are such single points on r²SCAN's lowest structures, scaled to their own volume of NiAl: PBEsol (360 eV, lengths × 0.9993) and RPBE (360 eV, lengths × 1.0186). Neighbours are an element's atoms up to 1.25 times as far as its nearest. A Bader charge is left out where the program warned that the basins are ill-defined. A segregation energy is a form's energy less that of the guest's lowest form in the perfect crystal, so a negative one means that the boundary binds it. Whether the guest would dissolve or precipitate isn't tested.", "known_errors": "In our tests on 6 cases in conducting compounds, twice the area moved the lowest segregation energy by 0.03 eV on average (3% of the mean size, and at most 0.05 eV), and the change in the work of separation by 0.02 eV on average (2% of the mean size, and at most 0.03 eV). Harder searches on other potentials found a form over 0.05 eV lower, in the bulk or at the boundary, in 1 of 20 random cases, and on the faces in 1 of 20. The wider cells were of NiAl, RuAl and TiN, the searches were in those, ZrN and TaN, and neither had a silicide or an antisite.", "lab_check": "Too few measurements could be compared to pass or fail our segregation energies in conducting compounds. Against the only one, a loosely measured free energy in NiAl, r²SCAN bound the guest too strongly, by 438% of the measured size.", "clean_boundary": {"method": "r²SCAN", "crystal": "CsCl type", "sigma": 5, "disorientation_deg": 36.87, "energy_J_m2": 1.22, "excess_volume_A": 0.39, "work_of_separation_J_m2": 3.52, "roomiest_hole_radius_A": 2.18, "roomiest_hole_radius_in_the_bulk_A": 1.6, "repeat_in_coincidence_cells": 1, "found_by": "A search of 664 trials on interatomic potentials, ranked by the learned PET-MAD, varied the grains' slide, the boundary's number of atoms and its repeat, at the crystal's composition. r²SCAN relaxed the lowest candidates, and this is the lowest of those that ended soundly, or the simplest that ties with it."}, "in_the_perfect_crystal": [{"form": "in place of Ni", "r²SCAN": {"site_without_the_guest": {"neighbours": "8 Al at a mean 2.48 Å and 6 Ni at a mean 2.86 Å", "Voronoi_volume_A3": 11.7}, "guest_to_neighbours_A": {"Al": [2.68, 2.68, 2.68, 2.68, 2.68, 2.68, 2.68, 2.68], "Ni": [2.83, 2.83, 2.84, 2.84, 2.84, 2.84]}, "guest_Voronoi_volume_A3": 13.7, "largest_move_of_the_host_A": 0.2, "guest_Bader_charge_e": -1.24}}], "at_the_boundary": [{"form": "in place of Ni, 1.2 Å from the plane", "such_places_per_nm2": 7.71, "r²SCAN": {"site_without_the_guest": {"neighbours": "5 Ni at a mean 2.71 Å and 6 Al at a mean 2.48 Å", "Voronoi_volume_A3": 12.6}, "guest_off_that_site_A": 0.51, "guest_to_neighbours_A": {"Ni": [2.35, 2.7, 2.85, 2.86], "Al": [2.67, 2.68, 2.85, 2.85, 2.89, 2.89, 3.31, 3.31]}, "guest_Voronoi_volume_A3": 15.6, "largest_move_of_the_host_A": 0.39, "guest_Bader_charge_e": -0.43, "segregation_energy_eV": -1.82}}, {"form": "in place of Ni, on the plane (the roomiest site)", "such_places_per_nm2": 3.86, "r²SCAN": {"site_without_the_guest": {"neighbours": "8 Al at a mean 2.55 Å and 6 Ni at a mean 3.01 Å", "Voronoi_volume_A3": 13.4}, "guest_off_that_site_A": 0.46, "guest_to_neighbours_A": {"Ni": [2.66, 2.66, 2.84, 2.84, 3.3, 3.3], "Al": [2.7, 2.7, 2.7, 2.71, 2.97, 2.97, 2.97, 2.97]}, "guest_Voronoi_volume_A3": 15.8, "largest_move_of_the_host_A": 0.32, "segregation_energy_eV": -1.54}}, {"form": "in place of Ni, 2.4 Å from the plane (the tightest site)", "such_places_per_nm2": 7.71, "r²SCAN": {"site_without_the_guest": {"neighbours": "8 Al at a mean 2.47 Å and 6 Ni at a mean 2.89 Å", "Voronoi_volume_A3": 11.7}, "guest_off_that_site_A": 1.21, "guest_to_neighbours_A": {"Ni": [2.42, 2.7, 2.84, 3.02], "Al": [2.77, 2.77, 2.79, 2.79, 2.81, 2.82, 3.45, 3.45]}, "guest_Voronoi_volume_A3": 16.4, "largest_move_of_the_host_A": 1.48, "segregation_energy_eV": -0.87}}, {"form": "in place of Ni, 2.0 Å from the plane", "such_places_per_nm2": 7.71, "r²SCAN": {"site_without_the_guest": {"neighbours": "8 Al at a mean 2.51 Å and 5 Ni at a mean 2.86 Å", "Voronoi_volume_A3": 12.3}, "guest_to_neighbours_A": {"Ni": [2.62, 2.82, 2.82, 3.02, 3.11], "Al": [2.67, 2.67, 2.72, 2.72, 2.76, 2.76, 2.82, 2.82]}, "guest_Voronoi_volume_A3": 15.1, "largest_move_of_the_host_A": 0.35, "guest_Bader_charge_e": -1.1, "segregation_energy_eV": -0.7}}], "lowest_form": {"segregation_energy_eV": {"r²SCAN": -1.82, "PBEsol": -1.79, "RPBE": -1.67}, "agreement": "The methods agree on the sign. In r²SCAN, PBEsol and RPBE the boundary binds the guest. They span 0.15 eV, or 8% of the largest."}, "cohesion": {"method": "The cell is parted at the weakest cut that was found for the clean boundary (others may be as weak) by 13 Å of vacuum, with a dipole correction, and relaxed. The change in the work of separation is the guest's energy on the faces less that in its lowest form at the boundary (Rice and Wang's measure), so a positive one strengthens it and a negative one embrittles it. This is ideal brittle parting, with no plasticity, and it matters only as far as the guest gathers there. r²SCAN relaxed 3 of the potential's forms on the faces.", "lab_check": "Too few measurements could be compared to pass or fail our changes to cohesion in conducting compounds. r²SCAN had the right sign for 0 of 2 guests that mechanical tests find to strengthen NiAl's boundaries, or for 2 of 2 with the guest left where the cut finds it. No other compound was checked.", "doubts": ["Some of these results are doubtful; see the notes after them."], "with_the_guest_in_its_lowest_form_on_or_just_under_either_face": {"form": "in place of Ni, 0.6 Å beyond the outermost plane of a face that ends in Ni", "r²SCAN": {"site_without_the_guest": {"neighbours": "4 Al at a mean 2.38 Å and 3 Ni at a mean 2.83 Å"}, "guest_off_that_site_A": 0.65, "guest_to_neighbours_A": {"Ni": [2.73, 2.73, 3.33], "Al": [2.87, 2.87, 2.88, 2.88]}, "largest_move_of_the_host_A": 0.23, "guest_Bader_charge_e": -0.25, "change_in_work_function_eV": -0.06, "segregation_energy_eV": -4.75}, "change_in_work_of_separation_eV_per_guest": {"r²SCAN": -2.93, "PBEsol": -2.71, "RPBE": -2.53}, "at_this_coverage": {"r²SCAN": {"J_m2": -0.6, "percent_of_the_clean_work": -17.1}}, "agreement": "The methods agree on the sign. In r²SCAN, PBEsol and RPBE it lowers the work of separation of the boundary. They span 0.40 eV, or 14% of the largest."}, "with_the_guest_left_where_that_cut_finds_it": "the same form", "notes_on_the_results": {"doubts": ["In r²SCAN, on the faces, the cell without the guest is magnetic, which may be an artefact."]}}, "structure": {"about": "The lowest form at the boundary, relaxed in r²SCAN, in Å, from the guest outwards. The boundary is normal to z.", "cell": [[8.591, 0.0, 0.0], [0.0, 9.056, 0.0], [0.0, 0.0, 26.144]], "atoms": "Sn 0.00 0.00 0.00; Ni 0.01 0.65 2.26; Al -1.56 -1.77 -1.26; Al 1.56 -1.77 -1.26; Ni 0.00 -2.63 0.64; Al -1.46 1.10 -2.18; Ni -2.82 0.21 -0.36; Al 1.47 1.10 -2.18; Ni 2.83 0.21 -0.36; Al -1.48 2.30 0.92; Al 1.49 2.30 0.92; Ni 0.00 -0.75 -3.01; Ni 0.00 2.86 -1.23; Al -1.41 -1.42 2.63; Al 1.42 -1.42 2.63; Ni -2.82 0.49 2.04; Ni 2.83 0.49 2.04; Ni -2.86 -2.51 0.78; Ni 2.87 -2.51 0.78; Ni 0.00 -3.41 -2.23; Ni -2.85 2.84 -1.18; Ni 2.85 2.84 -1.18; Ni -2.88 -0.71 -2.99; Ni 2.89 -0.71 -2.99; Ni 0.00 3.12 2.92; Al -1.49 1.35 3.86; Al 1.50 1.35 3.86; Ni 0.00 1.98 -3.93; Al -1.44 -4.33 -0.50; Ni 0.00 -0.54 4.56; Al 1.45 -4.33 -0.50; Al -4.29 -1.63 -1.12; Al -1.43 -4.13 2.07; Al 1.44 -4.13 2.07; Al -4.29 2.12 0.82; Al -4.29 1.09 -2.10; Al -1.43 -2.51 -4.00; Al 1.44 -2.51 -4.00; Ni 0.00 -3.21 3.77; Al -1.43 0.18 -4.83; Al 1.43 0.18 -4.83; Ni -2.91 -3.47 -2.27; Ni 2.92 -3.47 -2.27; Al -1.43 3.80 -3.08; Al 1.43 3.80 -3.08; Ni -2.89 3.10 2.87; Ni 2.90 3.10 2.87; Al -4.29 -1.40 2.58; Ni -2.88 2.00 -3.96; Ni 2.88 2.00 -3.96; Ni -2.87 -0.57 4.54; Ni 2.88 -0.57 4.54; Ni -2.87 -3.17 3.75; Ni 2.88 -3.18 3.75; Al -4.29 1.30 3.77; Ni 0.00 2.21 5.60; Ni 0.00 -1.60 -5.81; Al -4.29 -4.31 -0.48; Al -1.43 -2.33 5.54; Al 1.44 -2.33 5.54; Al -4.29 -4.13 2.07; Al -1.44 4.04 4.70; Al 1.45 4.04 4.70; Al -4.29 -2.49 -4.00; Al -4.29 0.19 -4.84; Al -4.29 3.76 -3.07; Ni 0.00 -4.31 -4.90; Al -1.44 0.35 6.42; Al 1.44 0.35 6.42; Al -1.43 2.93 -5.75; Al 1.43 2.93 -5.75; Ni -2.86 -1.59 -5.79; Ni 2.86 -1.59 -5.79; Ni -2.89 2.22 5.60; Ni 2.90 2.22 5.60; Ni 0.00 1.12 -6.62; Ni -2.87 -4.31 -4.91; Ni 2.87 -4.31 -4.91; Ni -2.86 1.13 -6.62; Ni 2.86 1.13 -6.62; Al -4.29 -2.33 5.55; Ni 0.00 -1.45 7.34; Al -4.29 4.04 4.69; Al -1.44 -3.37 -6.70; Al 1.44 -3.37 -6.70; Ni 0.00 -4.13 6.51; Al -1.43 -0.66 -7.56; Al 1.44 -0.66 -7.56; Al -4.29 0.34 6.41; Al -4.29 2.93 -5.76; Ni -2.86 -1.45 7.35; Ni 2.87 -1.46 7.35; Al -1.43 3.09 7.38; Al 1.44 3.09 7.38; Ni -2.86 -4.13 6.52; Ni 2.87 -4.13 6.52; Ni 0.00 1.25 8.22; Ni 0.00 3.88 -7.55; Al -4.29 -3.36 -6.70; Al -4.29 -0.66 -7.56; Ni -2.87 1.24 8.22; Al -1.43 2.08 -8.42; Al 1.43 2.08 -8.42; Ni 2.87 1.24 8.22; Ni 0.00 -2.42 -8.52; Ni -2.86 3.88 -7.55; Ni 2.86 3.88 -7.55; Al -1.43 -3.24 8.31; Al 1.43 -3.24 8.31; Al -4.29 3.10 7.40; Al -1.43 -0.57 9.15; Al 1.43 -0.57 9.15; Ni 0.00 0.24 -9.31; Ni -2.86 -2.43 -8.53; Ni 2.87 -2.43 -8.53; Al -4.29 2.08 -8.43; Ni -2.86 0.24 -9.31; Ni 2.87 0.24 -9.31; Al -4.29 -3.24 8.31; Ni 0.00 3.98 9.18; Al -4.29 -0.58 9.15; Al -1.43 2.15 10.05; Al 1.43 2.15 10.05; Al -1.43 -4.25 -9.36; Al 1.43 -4.25 -9.36; Ni -2.86 3.98 9.19; Ni 2.86 3.98 9.19; Ni 0.00 -2.36 10.16; Al -1.43 -1.50 -10.40; Al 1.43 -1.50 -10.40; Ni 0.00 3.06 -10.26; Ni -2.86 -2.36 10.16; Ni 2.86 -2.36 10.16; Ni 0.00 0.28 10.92; Ni 2.86 3.06 -10.26; Ni -2.86 3.06 -10.26; Al -4.29 2.15 10.05; Al -4.30 -4.25 -9.36; Al -1.43 1.21 -10.98; Al 1.43 1.21 -10.98; Ni -2.86 0.28 10.92; Ni 2.86 0.28 10.92; Al -4.30 -1.50 -10.40; Ni 0.00 -3.36 -11.08; Al -1.43 -4.20 10.98; Al 1.43 -4.20 10.98; Al -4.30 1.21 -10.98; Ni -2.86 -3.36 -11.08; Ni 2.86 -3.36 -11.08; Al -1.43 -1.50 12.03; Al 1.43 -1.50 12.03; Ni 0.00 -0.49 -12.26; Ni 0.00 3.08 11.89; Al -4.29 -4.20 10.98; Ni -2.86 -0.49 -12.26; Ni 2.86 -0.49 -12.26; Ni -2.86 3.08 11.89; Ni 2.86 3.08 11.89; Al -1.43 1.21 12.61; Al 1.43 1.21 12.61; Al -4.30 -1.50 12.03; Al -1.43 3.89 -12.26; Al 1.43 3.89 -12.26; Ni 0.00 -3.36 12.71; Al -4.30 1.21 12.61; Ni -2.86 -3.36 12.71; Ni 2.86 -3.36 12.71; Al -4.30 3.89 -12.26"}, "run_times": ["relaxations with the learned potential PET-MAD, which propose the guest's sites, 3 runs (128 to 168 atoms): 68 to 255 s each on 16 vCPUs (AMD EPYC, Intel Xeon).", "r²SCAN relaxation, 9 runs (128 to 168 atoms): 86 to 622 s each on 8 vCPUs (AMD EPYC).", "r²SCAN single point, with a search for lower electronic states, in the DFT code, 7 runs (128 to 168 atoms): 30 to 59 s each on one H200.", "PBEsol stresses of the perfect crystal, for its lattice, in the DFT code (2 atoms): 5 s on 16 vCPUs (AMD EPYC).", "PBEsol single point, with a search for lower electronic states, in the DFT code, 4 runs (128 to 168 atoms): 26 to 35 s each on one H200.", "PBEsol single point, with a search for lower electronic states, in the DFT code (128 atoms): 56 s on 16 vCPUs (AMD EPYC).", "RPBE stresses of the perfect crystal, for its lattice, in the DFT code (2 atoms): 7 s on 16 vCPUs (AMD EPYC).", "RPBE single point, with a search for lower electronic states, in the DFT code, 5 runs (128 to 168 atoms): 21 to 38 s each on one H200.", "RPBE single point, with a search for lower electronic states, in the DFT code (128 atoms): 88 s on 16 vCPUs (AMD EPYC).", "r²SCAN single point, with a search for lower electronic states, in the DFT code, 2 runs (168 atoms): 47 to 107 s each on one H100.", "PBEsol single point, with a search for lower electronic states, in the DFT code (168 atoms): 22 s on one H100.", "r²SCAN relaxation, 2 runs (168 atoms): 24 to 55 s each on one H200.", "r²SCAN relaxation, 3 runs (168 atoms): 778 to 1,059 s each on 16 vCPUs (AMD EPYC)."]}